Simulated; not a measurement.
{"title": "On fluorinated monoclinic HfO₂(-111), with 18.3 F per nm², AlCl(CH₃)₂ hands one CH₃ to one Hf atom that has 1 already, and leaves with one of the surface's halogen atoms", "sort": "barrier of a ligand exchange", "process": "A model of a step in thermal atomic layer etching. Materials and reagents are varied systematically, so this pair needn't be a known or workable etch.", "equation": "F* + AlCl(CH₃)₂ → CH₃* + AlFCl(CH₃)", "notation": "A star marks what is bound to the surface. Each gas is the one written molecule, though some would condense or form dimers, as those of Al and Ga do strongly.", "surface": "fluorinated monoclinic HfO₂(-111), with 18.3 F per nm². The reacting atom is one of the top Hf atoms, chosen for its bonds to F. Before any exchange it has 5 F and 3 O as neighbours, of which 1 F is terminal. Only paths that hand the ligand to that atom were searched. It already carries 1 CH₃ in place of as many of the surface's F, in the lowest form that a search with the potential and DFT's relaxations found.", "series": [{"series": "On fluorides and fluorinated surfaces, AlCl(CH₃)₂ hands one CH₃ to a metal atom that has 1 already, and leaves with one of the surface's halogen atoms", "what_changes": "the surface", "here": "fluorinated monoclinic HfO₂(-111), with 18.3 F per nm²"}, {"series": "On fluorinated monoclinic HfO₂(-111), with 18.3 F per nm², AlCl(CH₃)₂ hands one CH₃ after another to one Hf atom", "what_changes": "the number that the atom has already", "here": 1}], "method": {"slab": "The slab was cut from the bulk crystal, with 3 trilayers, of which the lowest is held. Some of the top layer's O were each exchanged for two F, at places that were sought with the learned potential PET-MAD and ranked in r²SCAN+rVV10. That layer is an oxyfluoride, with about a quarter of the F below the surface. Its back has the same ending, which is held too. For this record DFT relaxed all but the 48 held atoms of the slab's 135 (Hf₃₆CH₃O₄₈F₄₇), in a periodic cell of 11.87 by 12.09 Å at 114° (1.31 nm²) that is 27.5 Å high.", "dft": "Plane-wave PAW DFT, with a cutoff of 570 eV (around which the plane waves fade out), the Γ point alone, Gaussian smearing of 0.02 eV and a dipole correction. Each gas is one molecule in a box, at the same cutoff. Structures were converged on r²SCAN+rVV10's own forces, to 0.03 eV/Å unless a doubt says otherwise, by our optimiser, in which a learned potential only chooses the next point. Each energy is then a single point with a search for lower electronic states, magnetic ones included. The values in HSE06-D3(BJ), rev-vdW-DF2, RPBE and ωB97M-V are such single points on r²SCAN+rVV10's structures, and not those methods' own minima or saddles. RPBE has no dispersion term, so can put a state that dispersion binds, as it does a large adsorbed molecule, far too high.", "search": "Paths were searched with the potential PET-MAD (PET-MAD-S 1.6, learned from r²SCAN without spin), with D3(BJ) added. From 32 choices of reacting atoms it relaxed 213 poses with the bonds half made, tried to climb from 41 of them to saddles, and drove the bonds from 52 other starts, and found 17 paths, repeats included. The choices were of these sorts: Al goes to a terminal F that isn't bonded to that Hf atom; Al goes to a bridging F of the same Hf atom; Al goes to a bridging F that isn't bonded to that Hf atom. 5 of the lowest paths were then tried in DFT. The record gives one that runs downhill from the gas if there is one, and otherwise the lowest, preferring those without side reactions. Each saddle has a negative curvature in DFT, and was followed down on both sides. A lower path, or another reaction altogether, may exist. Any barrier between the gas and the path's start wasn't searched for in DFT. Where a path's products lie above its saddle, it was ranked mostly by their energy in the potential. The potential also searched for deeper bound states, from about 30 starts in which the ligand had already passed. By the potential, none was deep enough for its rise to the products to exceed the path's largest.", "zero_point_terms": "They are harmonic, from the vibrations of 14 atoms at and around the reacting bonds, with all the others held.", "warnings": "The optimiser's points go through the program's interface for dynamics, which can warn of a trajectory's energy whenever the search jumps to an unrelated structure. A real change of electronic state at a given structure shows against its single point, and is then listed as a doubt."}, "known_errors": ["This sort missed our check against the temperatures at which chlorosilanes begin to exchange Cl for F on fluoride powders, which tests only an order. Over 14 cases, the path's highest point over the free reagent in r²SCAN+rVV10 put 16 of 22 like pairs (73%) in the measured order, where the mark was 75% and chance gives 50%. No other reagent or sort of surface was tested. Si(CH₃)₄, which doesn't react, lay above SiCl₄ on 5 of the 5 fluorides that have both values, where the mark was 5 of 6. No single step's measured barrier was found.", "A search with twice the effort and another seed led DFT to a highest saddle or a product over 0.1 eV lower in 8 of 28 repeated cases (by up to 1.19 eV), and to another sort of outcome in 3. On bare oxides alone, it found a lower one in 4 of 7. A finer k-mesh changed 14 cases' energies by 0.003 eV on average (0.4% of their mean size), and by at most 0.01.", "Molecules and crystals passed our check of the changes between like cases, against measured or tabulated enthalpies, which include the vibrations that these energies lack. r²SCAN+rVV10's mean errors, with their shares of the enthalpies' mean size, were 0.17 eV (5%) for 19 sublimations of halides, 0.10 eV (9%) for 13 gaseous dimers and adducts, 0.31 eV (33%) for 9 gas reactions that each exchange two to four F for Cl (half of it from InF₃ alone) and 0.33 eV (35%) for 4 reactions that form gaseous acetylacetonates. In the first two groups its values mostly lie above the enthalpies. On r²SCAN+rVV10's structures the four shares were 4, 8, 50 and 52% in HSE06-D3(BJ); 11, 10, 39 and 46% in rev-vdW-DF2; 43, 42, 41 and 53% in RPBE; 4, 5, 35 and 24% in ωB97M-V.", "Energies are electronic ones, extrapolated to no smearing, with no zero-point, thermal or entropy terms and no spin–orbit coupling. They hold for this slab and coverage, and the slab's size wasn't varied for this case."], "doubts": ["Some of these results are doubtful; see the notes after them."], "reacting_bonds": {"site_and_mechanism": "Al goes to a bridging F that isn't bonded to that Hf atom", "bonds_to_form": ["C142–Hf112", "Al136–F125"], "bonds_to_break": ["Al136–C142"]}, "outcome": "Two saddles were found on the path. The step's largest rise is from the adsorbed complex to the products apart.", "values": [{"quantity": "barrier", "definition": "The energy of saddle 2 less that of the adsorbed complex. It's the path's largest rise from a minimum to a later saddle. The path itself starts 0.76 eV above the latter, and no barrier between those two was calculated. Each method takes its own largest such value, among the sound states that it calculated, so in HSE06-D3(BJ), rev-vdW-DF2, RPBE and ωB97M-V it's from the adsorbed complex to saddle 1.", "eV": {"r²SCAN+rVV10": 1.44, "HSE06-D3(BJ)": 1.4, "rev-vdW-DF2": 1.19, "RPBE": 0.46, "ωB97M-V": 1.54}, "agreement": "The slab's 4 methods with dispersion span 0.35 eV, or 24% of r²SCAN+rVV10's value.", "zero_point_term_to_add_eV": {"r²SCAN+rVV10": 0.01}}, {"quantity": "saddle's energy from the gas", "definition": "The energy of saddle 2 less that of the reactants apart. It's negative where the saddle lies below the gas's level. Each method takes its own largest such value, among the sound states that it calculated, so in HSE06-D3(BJ), rev-vdW-DF2, RPBE and ωB97M-V it's from the reactants apart to saddle 1.", "eV": {"r²SCAN+rVV10": -0.08, "HSE06-D3(BJ)": -0.26, "rev-vdW-DF2": -0.04, "RPBE": 0.43, "ωB97M-V": -0.01}, "agreement": "The slab's 4 methods with dispersion agree on the sign, and span 0.25 eV. RPBE, without dispersion, has the opposite sign to r²SCAN+rVV10.", "zero_point_term_to_add_eV": {"r²SCAN+rVV10": 0.07}}, {"quantity": "reverse barrier", "definition": "The energy of saddle 2 less that of the path's end. It's the largest such rise on the way back from the path's end. Each method takes its own largest such value, among the sound states that it calculated, so in HSE06-D3(BJ), rev-vdW-DF2, RPBE and ωB97M-V it's from the path's end to saddle 1.", "eV": {"r²SCAN+rVV10": 0.96, "HSE06-D3(BJ)": 1.05, "rev-vdW-DF2": 1.0, "RPBE": 1.44, "ωB97M-V": 0.97}, "agreement": "The slab's 4 methods with dispersion span 0.09 eV, or 9% of r²SCAN+rVV10's value.", "zero_point_term_to_add_eV": {"r²SCAN+rVV10": 0.01}}, {"quantity": "largest rise", "definition": "Each method's own largest rise from one state to a later one, between the reactants and the products, among the states that it calculated. In r²SCAN+rVV10 it's from the adsorbed complex to the products apart.", "eV": {"r²SCAN+rVV10": 2.86, "HSE06-D3(BJ)": 2.64, "rev-vdW-DF2": 2.09, "RPBE": 0.77, "ωB97M-V": 2.87}, "agreement": "The slab's 4 methods with dispersion span 0.78 eV, or 27% of r²SCAN+rVV10's value.", "zero_point_term_to_add_eV": {"r²SCAN+rVV10": -0.09}}, {"quantity": "adsorption energy", "definition": "The energy of the adsorbed complex less that of the reactants apart. It's negative where the gas binds. That state is a chemically bound adduct, with Al136–F127 formed. Only places near the reacting sites were searched.", "eV": {"r²SCAN+rVV10": -1.52, "HSE06-D3(BJ)": -1.66, "rev-vdW-DF2": -1.22, "RPBE": -0.03, "ωB97M-V": -1.54}, "agreement": "The slab's 4 methods with dispersion agree on the sign, and span 0.44 eV, or 29% of r²SCAN+rVV10's value.", "zero_point_term_to_add_eV": {"r²SCAN+rVV10": 0.07}}, {"quantity": "reaction energy", "definition": "The energy of the products apart less that of the reactants apart. It's negative where the step releases energy. The surface after was relaxed from this path's end, and may not be in its lowest form.", "eV": {"r²SCAN+rVV10": 1.34, "HSE06-D3(BJ)": 0.97, "rev-vdW-DF2": 0.87, "RPBE": -0.24, "ωB97M-V": 1.32}, "agreement": "The slab's 4 methods with dispersion agree on the sign, and span 0.47 eV, or 35% of r²SCAN+rVV10's value. RPBE, without dispersion, has the opposite sign to r²SCAN+rVV10.", "zero_point_term_to_add_eV": {"r²SCAN+rVV10": -0.02}}, {"quantity": "reaction energy before anything leaves", "definition": "The energy of the path's end less that of the reactants apart.", "eV": {"r²SCAN+rVV10": -1.03, "HSE06-D3(BJ)": -1.32, "rev-vdW-DF2": -1.03, "RPBE": -1.01, "ωB97M-V": -0.98}, "agreement": "The slab's 4 methods with dispersion agree on the sign, and span 0.34 eV, or 33% of r²SCAN+rVV10's value. RPBE, without dispersion, has the same sign as r²SCAN+rVV10.", "zero_point_term_to_add_eV": {"r²SCAN+rVV10": 0.06}}, {"quantity": "desorption energy of what leaves", "definition": "The energy of the products apart less that of the path's end. It includes the surface's relaxation afterwards, and no barrier to it was searched for.", "eV": {"r²SCAN+rVV10": 2.37, "HSE06-D3(BJ)": 2.29, "rev-vdW-DF2": 1.9, "RPBE": 0.77, "ωB97M-V": 2.3}, "agreement": "The slab's 4 methods with dispersion agree on the sign, and span 0.47 eV, or 20% of r²SCAN+rVV10's value. RPBE, without dispersion, has the same sign as r²SCAN+rVV10.", "zero_point_term_to_add_eV": {"r²SCAN+rVV10": -0.08}}, {"quantity": "reaction energy once the surface has settled", "definition": "The same equation's energy, with the surface after in the lowest form that a separate search found for the ligand on that atom. It was relaxed by DFT, at a cutoff of 570 eV throughout, and no path to it was calculated. This record's doubts don't cover that form. r²SCAN+rVV10 chose that product, and in RPBE the path's own is lower.", "eV": {"r²SCAN+rVV10": 0.82, "rev-vdW-DF2": 0.75, "RPBE": 0.94, "HSE06-D3(BJ)": 0.66, "ωB97M-V": 0.82}, "agreement": "The slab's 4 methods with dispersion agree on the sign, and span 0.16 eV, or 20% of r²SCAN+rVV10's value. RPBE, without dispersion, has the same sign as r²SCAN+rVV10."}], "rate_constants": {"about": "log₁₀ of rates in s⁻¹ over one saddle at one site, by harmonic transition-state theory. Each takes its method's energies, and r²SCAN+rVV10's quantum vibrations of the atoms that the zero-point terms cover, with those under 50 cm⁻¹ raised to that. The spread is that of the methods with dispersion. It isn't the whole error, since tunnelling, other paths, anharmonic motion and the other atoms' entropy are left out. None is given where a barrier is too low for the theory, or from a molecule that the method binds by under 3kT. They haven't been checked against measurements, and aren't rates of growth or etching.", "tables": [{"of": "From the gas over saddle 2. It's for a free site and an ideal gas at 1 Torr, and holds while adsorbed molecules mostly desorb again. None is given where they would mostly fill the site. The products lie above this saddle, so the whole step can be far slower. In HSE06-D3(BJ), rev-vdW-DF2, RPBE and ωB97M-V another of the path's rises is larger, so there the step can be slower than this.", "rates": [{"celsius": 250, "log10_per_second": {"r²SCAN+rVV10": null, "HSE06-D3(BJ)": null, "rev-vdW-DF2": -0.8, "RPBE": -2.5, "ωB97M-V": null}}, {"celsius": 350, "log10_per_second": {"r²SCAN+rVV10": -1.0, "HSE06-D3(BJ)": 0.8, "rev-vdW-DF2": -0.8, "RPBE": -2.2, "ωB97M-V": -1.3}, "spread_in_decades": 2.1}]}, {"of": "From the adsorbed complex over saddle 2. The molecule can desorb instead, so this doesn't rank gases by how readily they react. The products lie above this saddle, so the whole step can be far slower. In HSE06-D3(BJ), rev-vdW-DF2 and ωB97M-V another of the path's rises is larger, so there the step can be slower than this.", "rates": [{"celsius": 150, "log10_per_second": {"r²SCAN+rVV10": -4.8, "HSE06-D3(BJ)": -3.8, "rev-vdW-DF2": -0.9, "RPBE": null, "ωB97M-V": -5.4}, "spread_in_decades": 4.5}, {"celsius": 250, "log10_per_second": {"r²SCAN+rVV10": -1.5, "HSE06-D3(BJ)": -0.7, "rev-vdW-DF2": 1.6, "RPBE": null, "ωB97M-V": -2.0}, "spread_in_decades": 3.6}, {"celsius": 350, "log10_per_second": {"r²SCAN+rVV10": 0.8, "HSE06-D3(BJ)": 1.4, "rev-vdW-DF2": 3.4, "RPBE": null, "ωB97M-V": 0.3}, "spread_in_decades": 3.1}]}, {"of": "Backwards from the path's end over saddle 2. The molecule can desorb instead, so this doesn't rank gases by how readily they react. In HSE06-D3(BJ), rev-vdW-DF2, RPBE and ωB97M-V another of the path's rises is larger, so there the step can be slower than this.", "rates": [{"celsius": 150, "log10_per_second": {"r²SCAN+rVV10": 1.1, "HSE06-D3(BJ)": 0.4, "rev-vdW-DF2": 1.4, "RPBE": -0.4, "ωB97M-V": 1.4}, "spread_in_decades": 1.0}, {"celsius": 250, "log10_per_second": {"r²SCAN+rVV10": 3.3, "HSE06-D3(BJ)": 2.8, "rev-vdW-DF2": 3.5, "RPBE": 2.1, "ωB97M-V": 3.6}, "spread_in_decades": 0.8}, {"celsius": 350, "log10_per_second": {"r²SCAN+rVV10": 4.8, "HSE06-D3(BJ)": 4.3, "rev-vdW-DF2": 5.0, "RPBE": 3.8, "ωB97M-V": 5.0}, "spread_in_decades": 0.7}]}]}, "notes": ["The bond Al136–F125 is already made at the path's start, so the reagent is chemically bound there, and any barrier to that bond's forming is unknown."], "states": {"about": "All of these are r²SCAN+rVV10's, unless a key names another method. An atom's number is its place in the cell, and a bonded neighbour is any atom within about 1.3 times the sum of the covalent radii, which at a saddle can be a mere contact. Energies count from the surface before the step, with any arriving gas far away. An imaginary wavenumber is from DFT's curvature along a direction that the optimiser's model gave, so its size is a lower limit. Stiff vibrations are the harmonic ones above 1300 cm⁻¹, of the atoms around the reacting bonds alone. A slab's gap and edges are those of the whole thin slab at its k-points, surface states and underside included, so they aren't the material's own. Where a molecule has no bound empty level, its LUMO is a state of its box. The dipole is the whole cell's, and is positive where its positive end is on top.", "in_order": [{"state": "the surface before the step", "is": "a minimum", "bonded_neighbours_Å": {"Hf112": "O109 2.01, O89 2.18, O86 2.22, F102 2.18, F119 2.21, F122 2.33, F116 2.37, C132 2.19", "F125": "Hf104 2.00, Hf106 2.39"}, "bader_charges_e": {"Hf112": 2.67, "F125": -0.72}, "gap_eV": {"r²SCAN+rVV10": 3.07, "HSE06-D3(BJ)": 4.01}, "band_edges_from_the_vacuum_eV": {"r²SCAN+rVV10": {"highest_filled": -7.37, "lowest_empty": -4.31}, "HSE06-D3(BJ)": {"highest_filled": -8.01, "lowest_empty": -3.99}}, "dipole_e_Å": 0.15}, {"state": "the arriving gas", "is": "a molecule of AlC₂H₆Cl", "lengths_Å": {"Al136–C142": 1.94}, "bonded_neighbours_Å": {"Al136": "C142 1.94, C138 1.94, Cl137 2.11", "C142": "H143 1.09, H144 1.09, H145 1.09, Al136 1.94"}, "bader_charges_e": {"Al136": 2.36, "C142": -0.77}, "homo_lumo_gap_eV": {"r²SCAN+rVV10": 5.82, "HSE06-D3(BJ)": 6.49}}, {"state": "the adsorbed complex", "is": "a minimum off the path, the lowest that was found with the gas whole, which may lie at another site", "energy_eV": -1.52, "lengths_Å": {"Al136–C142": 1.93, "Al136–F127": 1.85, "Cl137–Hf104": 2.65}, "bonded_neighbours_Å": {"Hf104": "O109 1.96, O83 2.08, O91 2.29, F125 2.06, F117 2.06, F94 2.12, F101 2.45, Cl137 2.65", "F127": "Al136 1.85, Hf107 2.04", "Al136": "F127 1.85, C138 1.93, C142 1.93, Cl137 2.32", "Cl137": "Al136 2.32, Hf104 2.65", "C142": "H144 1.09, H145 1.09, H143 1.10, Al136 1.93"}, "bader_charges_e": {"Hf104": 2.77, "F127": -0.83, "Al136": 2.42, "Cl137": -0.76, "C142": -0.76, "sum over the atoms from the gas": 0.18}, "gap_eV": {"r²SCAN+rVV10": 2.51, "HSE06-D3(BJ)": 3.45}, "dipole_e_Å": 0.05, "other_bonds_since_the_reactants": "Hf104–Cl137 and F127–Al136 formed, and Hf107–F124 and Hf108–F126 parted"}, {"state": "the path's start", "is": "a minimum", "energy_eV": -0.75, "lengths_Å": {"C142–Hf112": 4.78, "Al136–F125": 1.99, "Al136–C142": 1.95}, "other_bonds_since_the_reactants": "Hf106–F125 parted"}, {"state": "saddle 1", "is": "a saddle", "energy_eV": -0.11, "lengths_Å": {"C142–Hf112": 2.55, "Al136–F125": 1.86, "Al136–C142": 2.05}, "angles_deg": {"Al136–C142–Hf112": 144, "C142–Al136–F125": 89}, "imaginary_wavenumber_per_cm": 86, "bonded_neighbours_Å": {"Hf112": "F119 2.10, F122 2.10, F102 2.31, F116 2.32, O109 2.17, C132 2.18, C142 2.55", "F125": "Al136 1.86, Hf104 2.06", "Al136": "F125 1.86, C138 1.93, C142 2.05, Cl137 2.11", "C142": "H144 1.08, H143 1.08, H145 1.09, Al136 2.05, Hf112 2.55"}, "bader_charges_e": {"Hf112": 2.64, "F125": -0.83, "Al136": 2.44, "C142": -0.79}, "gap_eV": {"r²SCAN+rVV10": 2.65, "HSE06-D3(BJ)": 3.53}, "dipole_e_Å": 0.02, "other_bonds_since_the_reactants": "O86–Hf112, O89–Hf112, Hf106–F125 and Hf107–F124 parted"}, {"state": "intermediate 1", "is": "a minimum", "energy_eV": -0.16, "lengths_Å": {"C142–Hf112": 2.32, "Al136–F125": 1.81, "Al136–C142": 2.22}, "other_bonds_since_the_reactants": "O86–Hf112, O89–Hf112, Hf106–F125 and Hf107–F124 parted"}, {"state": "saddle 2", "is": "a saddle", "energy_eV": -0.08, "lengths_Å": {"C142–Hf112": 2.24, "Al136–F125": 1.76, "Al136–C142": 2.61}, "angles_deg": {"Al136–C142–Hf112": 138, "C142–Al136–F125": 78}, "imaginary_wavenumber_per_cm": 82, "bonded_neighbours_Å": {"Hf112": "F122 2.06, F119 2.06, F116 2.51, C132 2.18, C142 2.24, O109 2.21", "F125": "Al136 1.76, Hf104 2.13", "Al136": "F125 1.76, C138 1.92, Cl137 2.08", "C142": "H144 1.09, H143 1.10, H145 1.10, Hf112 2.24"}, "bader_charges_e": {"Hf112": 2.59, "F125": -0.86, "Al136": 2.44, "C142": -0.53}, "gap_eV": {"r²SCAN+rVV10": 3.41, "HSE06-D3(BJ)": 4.37}, "dipole_e_Å": 0.48, "other_bonds_since_the_reactants": "O86–Hf112, O89–Hf112, F102–Hf112, Hf106–F125 and Hf107–F124 parted"}, {"state": "the path's end", "is": "a minimum", "energy_eV": -1.03, "lengths_Å": {"C142–Hf112": 2.15, "Al136–F125": 1.81, "Al136–C142": 3.44}, "bonded_neighbours_Å": {"Hf112": "F122 2.05, F119 2.07, C142 2.15, C132 2.16, O109 2.16", "F125": "Al136 1.81, Hf104 2.13", "Al136": "F130 1.79, F125 1.81, C138 1.93, Cl137 2.09", "C142": "H143 1.09, H144 1.10, H145 1.10, Hf112 2.15"}, "bader_charges_e": {"Hf112": 2.53, "F125": -0.85, "Al136": 2.5, "C142": -0.55}, "gap_eV": {"r²SCAN+rVV10": 3.46, "HSE06-D3(BJ)": 4.42}, "dipole_e_Å": 0.42, "other_bonds_since_the_reactants": "F130–Al136 formed, and O86–Hf112, O89–Hf112, F102–Hf112, Hf106–F125, Hf107–F124 and Hf112–F116 parted"}, {"state": "the surface after the step", "is": "a minimum", "lengths_Å": {"C142–Hf112": 2.16}, "stiff_vibrations_per_cm": [1402, 1407, 2988, 3061, 3082], "bonded_neighbours_Å": {"Hf112": "F122 2.04, F119 2.08, O109 2.11, C142 2.16, C132 2.18", "C142": "H144 1.09, H145 1.10, H143 1.10, Hf112 2.16"}, "bader_charges_e": {"Hf112": 2.55, "C142": -0.55}, "gap_eV": {"r²SCAN+rVV10": 3.21, "HSE06-D3(BJ)": 4.18}, "band_edges_from_the_vacuum_eV": {"r²SCAN+rVV10": {"highest_filled": -7.23, "lowest_empty": -4.01}, "HSE06-D3(BJ)": {"highest_filled": -7.88, "lowest_empty": -3.71}}, "dipole_e_Å": 0.5, "other_bonds_since_the_reactants": "O86–Hf104 formed, and O86–Hf112, O89–Hf112, F102–Hf112, Hf107–F124 and Hf112–F116 parted"}, {"state": "the leaving gas", "is": "a molecule of AlCH₃ClF", "lengths_Å": {"Al136–F125": 1.64}, "stiff_vibrations_per_cm": [1443, 1444, 3032, 3099, 3122], "bonded_neighbours_Å": {"F125": "Al136 1.64", "Al136": "F125 1.64, C138 1.92, Cl137 2.09"}, "bader_charges_e": {"F125": -0.89, "Al136": 2.44}, "homo_lumo_gap_eV": {"r²SCAN+rVV10": 6.89, "HSE06-D3(BJ)": 7.41}}]}, "structures": {"about": "Positions in Å of the reacting groups and the atoms that hold them, with the vacuum along +z. The minima and saddles are r²SCAN+rVV10's. The slab is periodic in its plane, so two bonded atoms may be printed a cell apart.", "the path's start": "Hf104 5.01 10.66 14.68; Hf112 5.47 14.36 15.11; F125 5.81 10.43 16.50; F130 5.11 7.47 16.85; Al136 5.93 10.64 18.48; Cl137 7.66 11.94 18.45; C138 6.34 8.90 19.22; H139 5.46 8.25 19.32; H140 7.08 8.35 18.64; H141 6.75 9.04 20.22; C142 4.22 11.55 18.75; H143 3.37 10.89 18.55; H144 4.14 11.85 19.80; H145 4.07 12.45 18.17", "saddle 1": "Hf104 5.02 10.68 14.62; Hf112 5.41 14.41 15.85; F125 5.71 10.36 16.54; F130 5.05 7.49 16.85; Al136 5.36 10.79 18.31; Cl137 7.26 10.51 19.21; C138 3.77 9.83 18.86; H139 2.92 10.06 18.21; H140 3.93 8.75 18.84; H141 3.48 10.10 19.88; C142 5.13 12.75 17.77; H143 4.22 12.54 17.23; H144 5.05 13.38 18.64; H145 6.12 12.66 17.33", "saddle 2": "Hf104 5.03 10.69 14.57; Hf112 5.36 14.23 16.29; F125 5.68 10.33 16.56; F130 5.09 7.64 16.84; Al136 5.11 10.13 18.21; Cl137 6.77 9.87 19.44; C138 3.28 9.70 18.55; H139 2.59 10.16 17.83; H140 3.13 8.62 18.52; H141 2.98 10.05 19.55; C142 5.02 12.72 17.91; H143 4.20 12.08 17.55; H144 4.74 13.16 18.86; H145 6.00 12.24 18.01", "the path's end": "Hf104 5.03 10.64 14.60; Hf112 5.37 13.72 16.71; F125 5.61 10.26 16.61; F130 5.17 7.68 16.87; Al136 5.15 9.11 17.94; Cl137 6.80 9.04 19.23; C138 3.34 9.36 18.54; H139 2.73 9.97 17.87; H140 2.83 8.39 18.62; H141 3.29 9.82 19.53; C142 5.02 12.51 18.45; H143 4.17 11.85 18.28; H144 4.77 13.17 19.29; H145 5.89 11.91 18.74"}, "notes_on_the_results": {"doubts": ["The path's start lies 0.76 eV above the adsorbed complex. No path up to it was converged, so a higher saddle may lie there.", "Another proposed path, which might be lower, came to nothing in DFT. The path has a hump, at which no saddle was found.", "By the surface after the step, Hf112 has lost 4 further bonds and risen 1.6 Å. So this path also pulls that atom from its site, and says little about the step at a more open one.", "In the adsorbed complex, from which the barrier counts, the gas is bonded to Hf104 and F127 and not to the reacting site. In r²SCAN+rVV10 0.76 eV of that value is its move from there to the path's start.", "This path leaves the surface 0.52 eV above its lowest form, so its reaction energy, and any rise to its products, overstate what the exchange has to cost."]}, "run_times": ["search for low forms with the learned potential PET-MAD and D3(BJ), 2 runs (135 to 138 atoms): 1,176 to 4,047 s each on 16 vCPUs (AMD EPYC, Intel Xeon).", "r²SCAN+rVV10 relaxation, with the learned potential PET-MAD choosing the steps, 14 runs (132 to 145 atoms): 49 to 1,192 s each on 16 vCPUs (AMD EPYC, Intel Xeon).", "r²SCAN+rVV10 single point, with a search for lower electronic states, 19 runs (132 to 145 atoms): 133 to 393 s each on 16 vCPUs (AMD EPYC, Intel Xeon).", "search for a molecule's low forms with the learned potential OrbMol-v2, 2 runs (7 to 10 atoms): 16 to 21 s each on 8 vCPUs (AMD EPYC).", "search for the step's paths with the learned potential PET-MAD and D3(BJ) (145 atoms): 13,417 s on 16 vCPUs (Intel Xeon).", "r²SCAN+rVV10 relaxation of a molecule in the DFT code, with the learned potential PET-MAD choosing the steps, 3 runs (7 to 10 atoms): 19 to 59 s each on 8 vCPUs (AMD EPYC, Intel Xeon).", "r²SCAN+rVV10 single point of a molecule in the DFT code, with a search for lower electronic states, 5 runs (7 to 10 atoms): 25 to 54 s each on 8 vCPUs (AMD EPYC).", "r²SCAN+rVV10 search for saddles and their ends in the DFT code, with the learned potential PET-MAD choosing the steps (145 atoms): 7,937 s on 16 vCPUs (AMD EPYC).", "rev-vdW-DF2 single point of a molecule in the DFT code, with a search for lower electronic states, 4 runs (7 to 10 atoms): 18 to 37 s each on 8 vCPUs (AMD EPYC, Intel Xeon).", "RPBE single point of a molecule in the DFT code, with a search for lower electronic states, 4 runs (7 to 10 atoms): 11 to 24 s each on 8 vCPUs (AMD EPYC, Intel Xeon).", "HSE06-D3(BJ) single point of a molecule in the DFT code, with a search for lower electronic states, 4 runs (7 to 10 atoms): 32 to 42 s each on 8 vCPUs (AMD EPYC, Intel Xeon).", "ωB97M-V single point of a molecule in the DFT code, with a search for lower electronic states, 2 runs (7 to 10 atoms): 50 to 74 s each on 8 vCPUs (AMD EPYC, Intel Xeon).", "rev-vdW-DF2 single point, with a search for lower electronic states, 4 runs (132 to 138 atoms): 73 to 244 s each on 16 vCPUs (AMD EPYC, Intel Xeon).", "RPBE single point, with a search for lower electronic states, 4 runs (132 to 138 atoms): 55 to 123 s each on 16 vCPUs (AMD EPYC, Intel Xeon).", "HSE06-D3(BJ) single point, with a search for lower electronic states (135 atoms): 571 s on 16 vCPUs (AMD EPYC).", "ωB97M-V single point, with a search for lower electronic states (135 atoms): 2,791 s on 16 vCPUs (AMD EPYC).", "rev-vdW-DF2 single points on 5 structures in the DFT code, with a search for lower electronic states (145 atoms): 672 s on 16 vCPUs (AMD EPYC).", "RPBE single points on 5 structures in the DFT code, with a search for lower electronic states (145 atoms): 1,177 s on 16 vCPUs (Intel Xeon).", "HSE06-D3(BJ) single points on 5 structures in the DFT code, with a search for lower electronic states (145 atoms): 10,932 s on 16 vCPUs (Intel Xeon).", "ωB97M-V single points on 5 structures in the DFT code, with a search for lower electronic states (145 atoms): 26,533 s on 16 vCPUs (Intel Xeon).", "r²SCAN+rVV10 force constants by finite differences in the DFT code, 6 runs (135 to 145 atoms): 527 to 2,103 s each on 16 vCPUs (AMD EPYC, Intel Xeon).", "r²SCAN+rVV10 force constants by finite differences in the DFT code, 2 runs (7 to 10 atoms): 177 to 241 s each on 8 vCPUs (AMD EPYC, Intel Xeon).", "search for bound states with the learned potential PET-MAD and D3(BJ) (145 atoms): 358 s on 16 vCPUs (Intel Xeon).", "HSE06-D3(BJ) single point, with a search for lower electronic states, 3 runs (132 to 138 atoms): 23 to 25 s each on one H200.", "ωB97M-V single point, with a search for lower electronic states, 3 runs (132 to 138 atoms): 54 to 64 s each on one H200.", "r²SCAN+rVV10 relaxation of a molecule in the DFT code, with the learned potential OrbMol-v2 choosing the steps, 2 runs (7 to 10 atoms): 19 to 20 s each on 16 vCPUs (AMD EPYC).", "a run of the DFT code that needed more memory, 2 runs (7 to 10 atoms): 33 to 47 s each on 8 vCPUs (AMD EPYC).", "ωB97M-V single point of a molecule in the DFT code, with a search for lower electronic states, 2 runs (7 to 10 atoms): 16 to 17 s each on one H200."]}